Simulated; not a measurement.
{"molecule": "ZrCl2(OH)", "what": "The cross section and rate for the ionisation of dichloro(hydroxo)zirconium by electrons, with its polarisability, in the gas", "formula": "HCl2OZr", "ligands": {"OH": "hydroxo"}, "about": "Each species is calculated as one molecule in vacuum, in its lowest form found. Molecules are chosen to fill series, and some have never been made.", "series": ["The ions of MCl2(OH), in the gas", "The ions of Zr(OH)X2, in the gas", "The ions of ZrCl2X, in the gas", "The ions of ZrClₙ(OH), in the gas", "The ions of ZrCl₃₋ₙ(OH)ₙ, in the gas", "The ions of ZrCl2(OH)ₙ, in the gas"], "method": {"structure": "The lowest form found of the neutral, a doublet, from starts that the learned potential OrbMol-v2 proposed. It was relaxed in ωB97X-D3(BJ), in PySCF.", "cross_section": "The binary-encounter-Bethe (BEB) model of Kim and Rudd (Phys. Rev. A 50, 3954), a formula with no fitted constant, on the binding and kinetic energies of Hartree–Fock orbitals from PySCF 2.15.1. Those are in def2-TZVP. The level with the largest share (99%) of the orbital that ωB97X-D3(BJ)'s ion lacks is moved to ωB97M-V's vertical ionisation energy, as is any that lies above that, and the others keep Hartree–Fock's energies, which are often too deep. The rates depend strongly on those levels, so they're rougher than the peak. It's the total over all the ions that a collision gives, but leaves out excitation followed by autoionisation. Orbitals of like energies are listed together. Atoms beyond Ne have that basis uncontracted, and SBKJC core potentials, after Huo and Kim (Chem. Phys. Lett. 319, 576). Ionisation from those cores is left out.", "on_G₀W₀'s_levels": "The same sum, on ωB97X-D3(BJ)'s orbitals in that basis, with their binding energies from PySCF's G₀W₀ (density-fitted, by analytic continuation), and with no level moved. Each estimates a band of the photoelectron spectrum, without spin–orbit coupling, though beyond about 20 eV a real band often breaks up into satellites. Levels that DFT puts deeper than 40 eV only keep DFT's energies, and are marked so. A level's make-up is Löwdin's, in the free atoms' orbitals. Each spin has levels of its own, which only roughly stand for the ion's multiplets.", "dipole_and_polarisability": "ωB97M-V without its VV10 term, in PySCF, with all electrons in x2c-TZVPPall and diffuse functions. The polarisability is the electronic part alone, from the dipole in small static fields."}, "checks_against_measurements": ["On 1 measured peak cross section of a transition metal's compound, BEB on Hartree–Fock's levels is off by 0.30 Å² (2.0%), but that is too few to judge. BEB on G₀W₀'s levels is off by 9.7%.", "The rates, and the cross sections away from the peak, aren't checked.", "On 23 measured first photoelectron bands of transition metals' compounds (mostly closed shells), G₀W₀ is off by a mean of 0.25 eV (2.6%) and at most 0.7 eV, which passes the limit of 5% that was set beforehand. Their deeper levels aren't checked.", "On 16 measured polarisabilities (of hydrides, halides, three metallocenes and OsO4), ωB97M-V is off by a mean of 0.31 Å³ (3.6%), which passes the limit of 6% that was set beforehand, as do its trends. It had no case like this one, so this counts as unchecked."], "vertical_ionisation_energy_eV": {"ωB97M-V": 7.6, "PBE0-D3(BJ)": 7.61, "r²SCAN-D4": 7.56, "B2GP-PLYP-D3(BJ)": 7.58, "CCSD(T)": 7.62}, "Hartree–Fock_orbitals_[binding_eV,kinetic_eV,electrons]": [[8.9, 31.3, 1, "moved to the ionisation energy"], [12.5, 22.9, 4], [12.8, 22.2, 4], [13.2, 31.5, 2], [14.0, 24.9, 2], [14.5, 55.6, 2], [14.8, 50.6, 2], [19.3, 55.6, 2], [28.8, 16.0, 4], [35.4, 73.4, 2], [41.1, 42.1, 1], [42.5, 40.9, 2], [43.2, 40.8, 3], [69.8, 27.7, 2], [559.8, 794.4, 2]], "BEB_cross_section_Å²": {"8 eV": 0.0498, "10 eV": 0.314, "12 eV": 0.549, "15 eV": 1.88, "20 eV": 4.82, "30 eV": 8.52, "50 eV": 11.4, "70 eV": 12.1, "100 eV": 11.7, "200 eV": 9.32, "500 eV": 5.48, "1000 eV": 3.32}, "its_peak": {"eV": 74, "Å²": 12.1}, "BEB_rate_coefficient_for_Maxwellian_electrons_m³_per_s": {"kT = 2 eV": {"value": 4.3e-16, "with_the_methods'_highest_and_lowest_ionisation_energies": [4.3e-16, 4.4e-16]}, "kT = 3 eV": {"value": 2.9e-15, "with_the_methods'_highest_and_lowest_ionisation_energies": [2.9e-15, 2.9e-15]}, "kT = 5 eV": {"value": 1.7e-14, "with_the_methods'_highest_and_lowest_ionisation_energies": [1.7e-14, 1.8e-14]}, "kT = 10 eV": {"value": 8.7e-14, "with_the_methods'_highest_and_lowest_ionisation_energies": [8.7e-14, 8.7e-14]}}, "on_G₀W₀'s_levels": {"G₀W₀_levels_[binding_eV,kinetic_eV,electrons,make-up]": [[7.6, 30.4, 1, "70% Zr 4d, 25% Zr 5s"], [11.8, 24.0, 4, "94% Cl 3p"], [12.1, 22.7, 4, "90% Cl 3p"], [12.3, 37.0, 2, "66% Cl 3p, 30% O 2p"], [13.0, 55.9, 2, "86% O 2p"], [13.1, 25.0, 2, "83% Cl 3p"], [13.4, 45.4, 2, "56% O 2p, 24% Cl 3p"], [17.7, 57.2, 2, "68% O 2p"], [24.3, 16.0, 4, "90% Cl 3s"], [30.7, 75.0, 2, "70% O 2s"], [37.5, 40.8, 2, "98% Zr 4p"], [38.3, 40.7, 4, "95% Zr 4p"], [61.7, 27.8, 2, "98% Zr 4s", "DFT's"], [523.6, 793.8, 2, "100% O 1s", "DFT's"]], "BEB_cross_section_Å²": {"8 eV": 0.0498, "10 eV": 0.318, "12 eV": 0.59, "15 eV": 2.61, "20 eV": 5.88, "30 eV": 9.95, "50 eV": 13.1, "70 eV": 13.7, "100 eV": 13.2, "200 eV": 10.4, "500 eV": 6.05, "1000 eV": 3.65}, "its_peak": {"eV": 71, "Å²": 13.7}, "BEB_rate_coefficient_for_Maxwellian_electrons_m³_per_s": {"kT = 2 eV": 5.2e-16, "kT = 3 eV": 3.6e-15, "kT = 5 eV": 2.1e-14, "kT = 10 eV": 1e-13}, "agreement": "Its first level, at 7.61 eV, is within 1% of ωB97M-V's vertical ionisation energy. Its peak is 13% above that on Hartree–Fock's levels, and its rate at kT = 3 eV is 24% above theirs."}, "in_ωB97M-V": {"dipole_moment_D": 2.95, "mean_polarisability_Å³": 11.5}, "atoms_in_ωB97X-D3(BJ)_Å": "Zr 0.000 0.000 0.000; Cl 0.725 -2.232 -0.162; Cl 1.378 1.796 -0.642; O -1.746 0.362 0.658; H -2.623 0.545 0.986", "run_times": ["ωB97X-D3(BJ) relaxations of a neutral species, with its vibrations, and its single points in four functionals and with spin–orbit coupling, and its ions at that structure, its Hartree–Fock orbitals and its dipole in small fields, in PySCF (5 atoms): 386 s on 4 vCPUs (AMD EPYC).", "ωB97X-D3(BJ) single points of a neutral and its cation, with the neutral's Hartree–Fock orbitals and G0W0 levels, in PySCF (5 atoms): 86 s on 4 vCPUs (Intel Xeon)."]}